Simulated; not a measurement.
{"formula": "SrSiO3", "space_group": "C2/c", "property": "relaxed structure and ground state", "method": {"name": "r²SCAN", "program": "dft", "in_general": "The crystal is relaxed with density functional theory in a plane-wave PAW code, using r²SCAN, a meta-GGA functional, with spin. DFT starts from a learned potential's guess (PET-MAD or PET-OMat) where that lies near the starting structure, and from the starting structure too where the guess goes far. A few collinear magnetic orders are tried wherever a moment survives, and the relaxation keeps the starting symmetry unless such an order lowers it. All this is at 0 K, for perfectly ordered crystals, without zero-point energy, spin–orbit coupling, a Hubbard U or long-range dispersion forces."}, "values": {"volume_Å3_per_atom": 14.9, "density_g_per_cm3": 3.65, "formation_energy_eV_per_atom": -3.271, "cohesive_energy_eV_per_atom": 6.27, "band_gap_eV": 5.33, "least_direct_gap_eV": 5.38, "magnetic_order": "none"}, "structure": {"cell": {"a": 12.346, "b": 7.152, "c": 10.892, "beta": 111.61}, "sites": [["Sr", "4c", 0.25, 0.25, 0], ["Sr", "8f", 0.0869, 0.2404, 0.4991], ["Si", "4e", 0, 0.8316, 0.25], ["Si", "8f", 0.1239, 0.4579, 0.2463], ["O", "4e", 0, 0.3686, 0.25], ["O", "8f", 0.0472, 0.0654, 0.8892], ["O", "8f", 0.1067, 0.3105, 0.7482], ["O", "8f", 0.127, 0.4079, 0.105], ["O", "8f", 0.2224, 0.4059, 0.3846]], "relaxed_in": "r²SCAN", "starting_structure": "a measured one from the Crystallography Open Database", "before_relaxation": {"space_group": "C2/c", "cell": {"a": 12.333, "b": 7.146, "c": 10.885, "beta": 111.57}, "sites": [["Sr", "4c", 0.25, 0.25, 0], ["Sr", "8f", 0.0873, 0.2396, 0.4992], ["Si", "4e", 0, 0.8319, 0.25], ["Si", "8f", 0.1241, 0.4574, 0.246], ["O", "4e", 0, 0.369, 0.25], ["O", "8f", 0.0468, 0.0658, 0.8888], ["O", "8f", 0.1072, 0.3097, 0.7495], ["O", "8f", 0.1272, 0.4067, 0.1045], ["O", "8f", 0.222, 0.4059, 0.3832]]}}, "measured": ["Measured at 293 K: a = 12.333 Å, b = 7.146 Å, c = 10.885 Å and β = 111.57° (Nishi, Acta Crystallographica C, 1997; COD 2006166). The relaxed volume is 0.2% larger. In the measured cell, the relaxed fractional coordinates put every atom within 0.02 Å of its measured place."], "notes_on_the_results": {"notes": ["Relaxed SrSiO₃: space group C2/c, 30 atoms in the primitive cell, 14.90 Å³ per atom, 3.65 g/cm³", "Neighbours: Sr1 and Sr2 have 8 O at 2.45 to 2.74 Å. Si1 and Si2 have 4 O at 1.59 to 1.67 Å [SiO₄ tetrahedron, angles 105 to 125°]. O1 and O3 have 2 Si at 1.67 Å (135° apart) and 2 Sr at 2.68 to 2.70 Å. O2, O4 and O5 have 1 Si at 1.59 Å and 3 Sr at 2.45 to 2.74 Å. The shortest Si–Si distance is 3.09 Å and Sr–Si 3.32 Å.", "Formation energy: −3.271 eV per atom, from fcc Sr (space group Fm-3m, ferromagnetic in r²SCAN, unlike the real metal; the moments lower it by about 8 meV per atom), Si (space group Fd-3m) and O₂ molecules.", "Magnetism: no moments survive from a start with parallel spins.", "Band gap (r²SCAN): 5.33 eV, indirect, from a point near k = (0.09, 0, 0.31) to Γ. At their nearest, the two edges' k-points lie 0.21 Å⁻¹ apart. The least direct gap is 5.38 eV, at Γ. Here k is in the reciprocal axes of the conventional cell."]}, "run_times": {"this_calculation": ["r²SCAN single point, 2 runs (30 atoms): 17 s (24 k-points, spin-polarised) and 32 s (96 k-points) on 4 vCPUs (Intel Xeon).", "r²SCAN relaxation (30 atoms, 24 k-points, 5 steps): 20 s on 4 vCPUs (Intel Xeon 6975P-C).", "r²SCAN single point with band energies, 3 runs (30 atoms, 24 k-points): from 9 s (bands at 11 k-points) to 36 s (bands at 52 k-points) on 4 vCPUs, summing to 58 s.", "Together these used 8.5 vCPU-minutes."]}}